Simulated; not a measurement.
{"formula": "BiNbO4", "space_group": "Pnna", "property": "relaxed structure and ground state", "method": {"name": "PBE0", "program": "dft", "in_general": "The crystal is relaxed with density functional theory in a plane-wave PAW code, using PBE0, a hybrid functional with a quarter of exact exchange, with spin. DFT starts from a learned potential's guess (PET-MAD or PET-OMat) where that lies near the starting structure, and from the starting structure too where the guess goes far. A few collinear magnetic orders are tried wherever a moment survives, and the relaxation keeps the starting symmetry unless such an order lowers it. All this is at 0 K, for perfectly ordered crystals, without zero-point energy, spin–orbit coupling, a Hubbard U or long-range dispersion forces. Here r²SCAN relaxes each crystal first and searches its magnetic orders. PBE0 then relaxes it again on a coarser k-mesh, and its energy is corrected to the usual mesh by the change that r²SCAN shows between the two. In HSE06, where we tested it, that leaves an error of about 2 meV per atom in an insulator, and up to 20 in a metal. Where both functionals give a crystal no moments and a gap of over 0.15 eV, and r²SCAN shows that the coarser mesh displaces its structure, that is corrected in the same way.", "caveats": ["Spin–orbit coupling, which is left out, may narrow this gap. In our tests on 266 insulators with bismuth, pooled over methods from PBE and r²SCAN to hybrids and G₀W₀, it took 0.45 eV off the gap in the median, and up to 1.7."]}, "structure": {"cell": {"a": 5.707, "b": 11.72, "c": 5.013}, "sites": [["Bi", "4c", 0.25, 0, 0.2137], ["Nb", "4d", 0.6499, 0.25, 0.25], ["O", "8e", 0.0826, 0.0982, 0.912], ["O", "8e", 0.1464, 0.6959, 0.0037]], "relaxed_in": "PBE0", "starting_structure": "a measured one from the Crystallography Open Database", "before_relaxation": {"space_group": "Pnna", "cell": {"a": 5.683, "b": 11.717, "c": 4.985}, "sites": [["Bi", "4c", 0.25, 0, 0.2186], ["Nb", "4d", 0.6502, 0.25, 0.25], ["O", "8e", 0.083, 0.097, 0.907], ["O", "8e", 0.145, 0.686, 0.005]]}}, "values": {"volume_Å3_per_atom": 13.97, "density_g_per_cm3": 7.25, "formation_energy_eV_per_atom": -2.166, "band_gap_eV": 5.15, "least_direct_gap_eV": 5.25, "magnetic_order": "none"}, "measured": ["Measured at an unlisted temperature: a = 5.683 Å, b = 11.717 Å and c = 4.985 Å (Lee et al., Journal of Solid State Chemistry 174, 310, 2003; COD 1532718). The relaxed volume is 1.0% larger. In the measured cell, the relaxed fractional coordinates put every atom within 0.12 Å of its measured place."], "notes_on_the_results": {"notes": ["Relaxed BiNbO₄: space group Pnna, 24 atoms in the primitive cell, 13.97 Å³ per atom, 7.25 g/cm³", "Neighbours: Bi has 6 O (2 at 2.13, 2 at 2.31 and 2 at 2.76 Å). Nb has 6 O (2 at 1.84, 2 at 1.99 and 2 at 2.19 Å) [NbO₆ octahedron, uneven bonds, angles 79 to 101°]. O1 has 1 Nb at 1.99 Å and 2 Bi at 2.13 and 2.31 Å. O2 has 2 Nb at 1.84 and 2.19 Å (141° apart) and 1 Bi at 2.76 Å. The shortest Bi–Bi distance is 3.57 Å, Bi–Nb 3.72 Å and Nb–Nb 3.80 Å.", "Formation energy: −2.166 eV per atom, from rhombohedral Bi (space group R-3m), bcc Nb (space group Im-3m) and O₂ molecules.", "Magnetism: no moments.", "r²SCAN had relaxed the crystal to 14.00 Å³ per atom.", "Band gap (PBE0): 5.15 eV, indirect, from a point near k = (0, 0, 0.33) to a point near k = (0.22, 0, 0). The least direct gap is 5.25 eV, at a point near k = (0.08, 0, 0). Spin–orbit coupling, which is left out, may narrow this gap. In our tests on 266 insulators with bismuth, pooled over methods from PBE and r²SCAN to hybrids and G₀W₀, it took 0.45 eV off the gap in the median, and up to 1.7. On this structure r²SCAN's gap is 3.57 eV, from Γ to a point near k = (0.22, 0, 0), and its least direct gap is 3.64 eV. Here k is in the reciprocal axes of the conventional cell."]}, "run_times": {"this_calculation": ["r²SCAN single point, 2 runs (24 atoms): 8 s (8 k-points) and 75 s (24 k-points, spin-polarised) on 4 vCPUs (Intel Xeon).", "r²SCAN single point, 2 runs (24 atoms, 120 k-points): 6 to 12 s each on 16 vCPUs.", "r²SCAN relaxation (24 atoms, 24 k-points, 7 steps): 15 s on 16 vCPUs (Intel Xeon).", "PBE0 relaxation (24 atoms, 8 k-points, 6 steps): 33 s on 16 vCPUs (AMD EPYC).", "r²SCAN single point with band energies (24 atoms, 24 k-points, bands at 71 k-points): 22 s on 16 vCPUs (AMD EPYC).", "r²SCAN single point with band energies, 2 runs (24 atoms, 24 k-points): 17 s (bands at 19 k-points) and 54 s (bands at 16 k-points) on 4 vCPUs (Intel Xeon).", "PBE0 single point with band energies (24 atoms, 18 k-points, bands at 4 k-points): 22 s on 16 vCPUs (AMD EPYC).", "Together these used 40 vCPU-minutes."]}}